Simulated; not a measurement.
{"formula": "InSb", "space_group": "P6_3mc", "property": "point defect", "of": {"defect": "Sb on In's site"}, "method": {"name": "DD-RSH-CAM supercell at one k-point, with the atoms held where r²SCAN+rVV10 left them after a search in PBEsol, and corrected for its size", "program": "Our DFT code for the hybrid's energies, with VASP 6.6.1 for the search and the defect's orbitals, our DFT code for the band gap and the permittivities, and pydefect 0.10.1 for the correction", "known_error": "This sort of defect wasn't checked systematically, but donors' levels deeper than 0.1 eV were 0.4 eV from measured ones on average, and anion vacancies' 0.2 eV. Those checks against measurement, and any on this hybrid's levels in the notes, took its energies from VASP, and weren't repeated with our DFT code's, which are used here."}, "notes": ["Those differ slightly, which adds to the error of any difference between the runs, and can by itself fail a check.", "Only the nearest neighbours are listed, so longer bonds may be left out.", "The remaining notes are on the crystal's structure and ground state.", "A real form can lie above another if it is made at high pressure or temperature. DFT can also misrank two forms, as r²SCAN puts rutile above anatase, and hcp Co above bcc.", "With spin–orbit coupling a gap in r²SCAN+rVV10 is usually too narrow, so it needn't be nearer the real one than the gap without."], "caution": "Some of these results are doubtful; see the notes after them.", "values": {"host_band_gap_eV": 0.45, "stable_charges": [2, 1, 0], "transition_levels": [{"charges": "+2/+1", "above_valence_band_eV": 0.2, "below_conduction_band_eV": 0.25}, {"charges": "+1/0", "above_valence_band_eV": 0.39, "below_conduction_band_eV": 0.06}]}, "structure": {"cell": {"a": 4.597, "c": 7.575}, "sites": [["In", "2b", "1/3", "2/3", 0], ["Sb", "2b", "1/3", "2/3", 0.3737]], "relaxed_in": "r²SCAN+rVV10", "starting_structure": "a calculated one from the Materials Project"}, "ground_state": {"method": "r²SCAN+rVV10", "program": "our DFT code", "energy_above_hull_meV_per_atom": 9, "magnetic_order": "none"}, "notes_on_the_results": {"notes": ["Charges from +2 to −4 were calculated, in a supercell of 48 atoms whose images lie 11.9 Å apart. There, at one mean-value k-point, away from Γ, VASP relaxed 26 defect structures with PBEsol, and then, with r²SCAN+rVV10, the best at each charge that the defect held. A relaxation stops, often at its first step in the second functional, once it is predicted to gain under 4 meV more in the first or 8 meV in the second, and that gain is counted. One that runs out of steps may have up to 50 meV left. The size correction (after Kumagai and Oba) uses a static permittivity of 14.0 to 15.3 by axis, from our DFT code's perturbation theory with r²SCAN. That functional gives this crystal a direct gap of only 0.14 eV, so the permittivity is a rough one, from a coarse k-mesh that avoids the points of high symmetry.", "VASP then ran DD-RSH-CAM on three of the defect's structures and on the perfect cell, with the atoms held. Those are the states that were stable in r²SCAN or might become so, and the hybrid hasn't tested any other charge. The valence-band top is the perfect cell's highest level, moved by r²SCAN's step from its k-point to the true top, and the gap of 0.5 eV is DD-RSH-CAM's by our DFT code. Spin–orbit coupling is left out, and may narrow that gap by up to a few tenths of an eV. DD-RSH-CAM's share of exact exchange falls from 100% at short range to 7% at long range, which is the inverse of the crystal's electronic permittivity, and is half way between at 0.4 Å. Our DFT code then ran each of VASP's DD-RSH-CAM supercells again, with its own PAW files, starting from VASP's spins, and sought no other spin. The hybrid's energies and forces, the potentials for its size corrections and the perfect cell's levels are all our DFT code's. VASP's runs give only the shapes and heights of the defect's orbitals, which decide whether a state counts, and the atoms' shares of the spin.", "As the Fermi level rises through the gap, the defect's charge goes from +2 to +1, then 0. (+2/+1) lies 0.20 eV above the valence-band top and 0.25 eV below the conduction-band bottom. (+1/0) lies 0.39 eV above the valence-band top and 0.06 eV below the conduction-band bottom. No negative state was found to be stable in the gap.", "Counting from the valence-band top, the study from r²SCAN+rVV10's energies, in HSE06's gap of 0.4 eV, has (+2/+1) at 0.07 eV; (+1/0) at 0.35 eV. That puts (+2/+1) 0.30 eV and (+1/0) 0.02 eV below HSE06's conduction-band bottom.", "At a charge of +2, it has 4 Sb at 2.84 to 2.88 Å, where In had 4 Sb at 2.82 Å. At a charge of +1, with one unpaired electron and 83% of the atoms' spin on five Sb, it has 4 Sb at 2.90 to 2.94 Å, where In had 4 Sb at 2.82 Å. At a charge of 0, it has 3 Sb at 2.85 Å, where In had 4 Sb at 2.82 Å (of which 1 Sb is now 4.08 Å away), and lies 1.7 Å off the site.", "That near the valence-band top, and at so high a charge, (+2/+1) may not lie in the gap at all, given the error of the correction for the cell's size.", "The charge +1 is stable by only 0.10 eV, which is within this method's error, so it may not be stable at all.", "The remaining notes are on the crystal's structure and ground state.", "The crystal lies 9 meV per atom above another structure of this formula, a measured one (COD 9008853) in space group F-43m.", "In r²SCAN+rVV10, a gap as narrow as this crystal's is often half the real one, or less."]}, "run_times": {"this_property": ["Our DFT code, r²SCAN DFPT permittivity and Born charges with their ground state (4 atoms, 320 k-points, 600-point k-mesh for the density and further k-points of its own for the field's response): 1.9 min on 4 vCPUs (AMD EPYC).", "Our DFT code, RPA@r²SCAN dielectric matrix at one q-point with its ground state (4 atoms, 4 k-points, 1,244 empty bands, 150 eV screening cutoff): 8 s on 16 vCPUs (AMD EPYC).", "Our DFT code, DD-RSH-CAM single point (4 atoms, 144 k-points): 28 s on 16 vCPUs (AMD EPYC).", "Our DFT code, DD-RSH-CAM's screened stand-in single point with band energies (4 atoms, 144 k-points, bands at 3 k-points): 52 s on 16 vCPUs (AMD EPYC).", "Our DFT code, r²SCAN single point, 2 runs (4 atoms): 12 s (75 k-points) and 14 s (320 k-points) on 4 vCPUs (Intel Xeon).", "Our DFT code, r²SCAN single point with band energies, 3 runs (4 atoms, 196 k-points): from 5 s (bands at 4 k-points) to 25 s (bands at 90 k-points) on 4 vCPUs, summing to 43 s.", "Our DFT code, HSE06 single point (4 atoms, 144 k-points): 15 s on 16 vCPUs (AMD EPYC).", "Our DFT code, HSE06 single point with band energies, 2 runs (4 atoms, 144 k-points, bands at 3 k-points): 29 to 39 s each on 16 vCPUs.", "Our DFT code, r²SCAN DFPT permittivity and Born charges with their ground state (4 atoms, 75 k-points): 98 s on 4 vCPUs (AMD EPYC).", "Our DFT code, r²SCAN DFPT Γ-point phonons with their ground state (4 atoms, 75 k-points): 3.7 min on 4 vCPUs (AMD EPYC).", "pydefect, finite-size charge corrections, 31 runs: 2 to 3 s each on 4 vCPUs, summing to 70 s.", "Our DFT code, DD-RSH-CAM single point of a supercell, 4 runs (48 atoms, 1 k-point): from 4.1 min to 8.3 min (spin-polarised) on 4 vCPUs (Intel Xeon), summing to 23 min.", "Its runs, timed or not, include those on the perfect crystal, and the semilocal search for the defect's structures."]}}